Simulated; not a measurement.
{"formula": "ZrTiCSb", "space_group": "P-3m1", "property": "relaxed structure and formation energy", "method": {"name": "r²SCAN", "program": "dft", "known_error": "On compounds other than oxides and halides in our tests, it missed measured formation enthalpies by 0.06 eV per atom and volumes by 1.6% on average. Its competing phases and elements may have used any of our builds. Put on one zero, their energies agreed within 0.13 meV per atom in nine of ten, but about one magnetic run in fifty ended in another state."}, "notes": ["A learned potential took the relaxation's first steps, and DFT finished it. No distortion of lower symmetry was looked for, except any that an order of spins or orbitals brings, so the crystal may be unstable against one.", "The values with spin–orbit coupling rest on a further run, with no atom moved. All the others leave it out.", "The hull is built from a list of measured and predicted phases of these elements, in the same method. Most of those were relaxed by a learned potential and then loosely by DFT, which in a few left the potential's cell as it was.", "In our tests the cohesive energies of 22 transition metals missed by 0.4 eV per atom on average, and a compound carries its elements' errors in proportion.", "The states at the Fermi level are averaged over about 0.1 eV.", "A label such as C1 counts that element's sites, in the structure's order.", "Our list of phases has no other structure of this formula, so none was compared."], "values": {"formation_energy_eV_per_atom": -0.812, "energy_above_hull_meV_per_atom": 85, "cohesive_energy_eV_per_atom": 5.95, "band_gap_eV": 0.0, "states_at_fermi_level_per_eV_per_atom": 0.65, "unenhanced_sommerfeld_coefficient_mJ_per_K2_per_mol_of_atoms": 1.54, "density_g_per_cm3": 6.88, "volume_Å3_per_atom": 16.46, "magnetic_order": "none", "formation_energy_with_spin_orbit_eV_per_atom": -0.812, "band_gap_with_spin_orbit_eV": 0.0, "states_at_fermi_level_with_spin_orbit_per_eV_per_atom": 0.66, "dimensions_of_bonding": 3, "is_polar": false, "nearest_neighbours_Å": {"Ti–C": 2.21, "Zr–C": 2.3, "Ti–Sb": 2.88}, "neighbours": {"Zr": "3 C at 2.30 Å, 3 Sb at 3.03 Å and 9 Zr (3 at 3.16 and 6 at 3.35 Å)", "Ti": "3 C at 2.21 Å, 9 Ti (3 at 2.87 and 6 at 3.35 Å) and 3 Sb at 2.88 Å", "C1": "6 Zr at 2.30 Å [CZr₆ octahedron, angles 87 to 93°]", "C2": "6 Ti at 2.21 Å [CTi₆ octahedron, angles 81 to 99°]", "Sb": "3 Ti at 2.88 Å, 3 Zr at 3.03 Å and 6 Sb at 3.35 Å"}, "lowest_mixture_of_other_formulas": [{"formula": "TiC", "space_group": "Fm-3m", "share_of_atoms": 0.5, "formation_energy_eV_per_atom": -0.98, "structure_is_from": "the Materials Project"}, {"formula": "ZrSb", "space_group": "Cmcm", "share_of_atoms": 0.5, "formation_energy_eV_per_atom": -0.814, "structure_is_from": "the Materials Project"}], "energy_above_that_mixture_meV_per_atom": 85}, "structure": {"cell": {"a": 3.349, "c": 13.555}, "sites": [["Zr", "2d", "1/3", "2/3", 0.0924], ["Ti", "2d", "1/3", "2/3", 0.4218], ["C", "1a", 0, 0, 0], ["C", "1b", 0, 0, 0.5], ["Sb", "2d", "1/3", "2/3", 0.7353]], "relaxed_in": "r²SCAN", "before_relaxation": {"source": "a calculated one from the Open Quantum Materials Database", "space_group": "P-3m1", "cell": {"a": 3.337, "c": 13.735}, "sites": [["Zr", "2d", "1/3", "2/3", 0.0928], ["Ti", "2d", "1/3", "2/3", 0.4233], ["C", "1a", 0, 0, 0], ["C", "1b", 0, 0, 0.5], ["Sb", "2d", "1/3", "2/3", 0.7345]]}}, "notes_on_the_results": {"notes": ["Through its 3 C, Zr shares edges with 3 Zr, and corners with 9 Zr (Zr–C–Zr 93 to 180°). Through its 3 C, Ti shares edges with 3 Ti, and corners with 9 Ti (Ti–C–Ti 99 to 180°). That count leaves out Sb.", "The formation energy is relative to ω-Zr (lower in r²SCAN than its usual form), ω-Ti (lower in r²SCAN than its usual form), graphite and rhombohedral Sb.", "No lower state came from starting with parallel or opposed spins."]}, "run_times": {"relaxation_and_ground_state": ["The learned potential PET-MAD, first guess at the structure, which DFT may not use (8 atoms): 17 s on 4 vCPUs (AMD EPYC).", "r²SCAN single point, 9 runs: from 7 s (8 atoms, 288 k-points, light settings) to 24 s (16 atoms, 144 k-points, spin-polarised, light settings) on 4 vCPUs (AMD EPYC), summing to 1.9 min.", "r²SCAN single point, 2 runs (16 atoms, spin-polarised, light settings): 14 s (144 k-points) and 17 s (162 k-points) on 16 vCPUs (AMD EPYC).", "r²SCAN relaxation, 2 runs (8 atoms): 7 s (363 k-points, 6 steps) and 13 s (900 k-points, 4 steps) on 16 vCPUs (AMD EPYC).", "r²SCAN single point with band energies (8 atoms, 432 k-points, bands at 182 k-points): 8 s on 16 vCPUs (AMD EPYC).", "r²SCAN single point with density of states (8 atoms, 225 k-points, 1,800-point k-mesh for the density of states): 18 s on 4 vCPUs (AMD EPYC).", "r²SCAN+SOC single point with density of states (8 atoms, 225 k-points, 1,800-point k-mesh for the density of states): 19 s on 16 vCPUs (AMD EPYC).", "Together these used 31 vCPU-minutes."]}}